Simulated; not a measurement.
{"formula": "SrMgBiI", "space_group": "R-3m", "property": "refractive index and optical absorption", "method": {"name": "r²SCAN with spin–orbit coupling, by independent particles, with the shift that would give HSE06's gap without the coupling, and without excitons, local fields or phonons", "program": "dft", "known_error": "In our tests it missed 15 measured gaps of compounds of Tl, Pb or Bi by 0.4 eV on average, mostly too low, and eight refractive indices were 4% too high."}, "notes": ["Each transition is smeared by 0.1 eV, which limits how well an onset is placed.", "Local fields would lower the index and the absorption most for light polarised perpendicular to its layers. In our tests on four layered semiconductors, that index less the one within the layers was 0.2 to 0.6 too high, so a large birefringence may be half the real one, and a small one many times too small or of the wrong sign.", "The remaining notes are on the crystal's structure and ground state.", "Without spin–orbit coupling, the gap in r²SCAN+rVV10 of a compound of Pb, Bi or Po can be far wider than the real one, as it is in PbTe and Bi₂Te₃.", "With spin–orbit coupling a gap in r²SCAN+rVV10 is usually too narrow, so it needn't be nearer the real one than the gap without."], "caution": "Some of these results are doubtful; see the notes after them.", "values": {"refractive_index_at_long_wavelengths": 2.65, "electronic_permittivity": 7.03, "refractive_index_at_589_nm": 3.09, "refractive_index_at_589_nm_by_polarisation": {"across c": 3.14, "along c": 3.01}, "birefringence_at_long_wavelengths": 0.1, "birefringence_at_589_nm": 0.133, "abbe_number": null, "onset_of_direct_absorption_at_1_per_μm_eV": 1.57, "onset_above_band_gap_eV": 0.28, "onset_of_direct_absorption_at_10_per_μm_eV": 2.55, "direct_absorption_at_589_nm_per_μm": 5.5, "efficiency_of_an_ideal_solar_cell_0.5_μm_thick_by_direct_absorption_percent": 24.4}, "structure": {"cell": {"a": 4.785, "c": 44.535}, "sites": [["Sr", "6c", 0, 0, 0.0897], ["Mg", "6c", 0, 0, 0.311], ["Bi", "6c", 0, 0, 0.3774], ["I", "6c", 0, 0, 0.2039]], "relaxed_in": "r²SCAN+rVV10", "starting_structure": "a calculated one from the Alexandria database"}, "ground_state": {"method": "r²SCAN+rVV10", "program": "dft", "energy_above_hull_meV_per_atom": 9, "magnetic_order": "none"}, "notes_on_the_results": {"notes": ["Every transition is moved up by 0.05 eV, which without the coupling would make the least direct gap 1.93 eV, as in HSE06. The coupling narrows r²SCAN's least direct gap by 0.54 eV, to 1.35 eV, which the shift makes 1.40 eV. It narrows r²SCAN's band gap by 0.56 eV, and the same change turns the 1.85 eV in HSE06 into 1.29 eV.", "Some polarisation reaches 1 per μm at 1.54 eV, and at 1.99 eV all of them do, a spread of 0.44 eV. By axis, it is first reached at 1.54 eV across c and 1.99 eV along c.", "Up to 8 eV, the mean ε₂, smoothed by 0.1 eV, has peaks of 10 at 3.3 eV and 10 at 4.3 eV.", "Light of 589 nm lies above the direct gap, so the index there is the real part of a complex one, which we haven't tested and which can change fast with the wavelength. The mean index rises by 0.3715 from 656 to 486 nm, for an Abbe number of 5.6, which doesn't count, since the crystal absorbs at or near those wavelengths.", "Sunlight (AM1.5G) offers 36.0 mA/cm² above the band gap of 1.29 eV, of which a film 500 nm thick on a mirror, with no reflection at its front, absorbs 26.9 by direct transitions. With only the radiative loss of a perfect absorber with that gap, a film's efficiency would be 24.4%.", "Without the coupling, by the same functional and shift, absorption would reach 1 per μm at 2.05 eV, which is 0.20 eV above its band gap of 1.85 eV; the spread between polarisations would be 0.51 eV; at 589 nm the absorption would be 1.8 per μm and the index 3.14; a film's efficiency would be 19.8%."]}, "run_times": {"this_property": ["r²SCAN single point, 2 runs (8 atoms): 8 s (49 k-points) and 20 s (128 k-points) on 4 vCPUs (Intel Xeon).", "r²SCAN single point with band energies, 3 runs (8 atoms, 49 k-points): from 12 s (bands at 14 k-points) to 16 s (bands at 35 k-points) on 4 vCPUs (Intel Xeon), summing to 40 s.", "HSE06 single point with band energies (8 atoms, 49 k-points, bands at 3 k-points): 29 s on 16 vCPUs (Intel Xeon).", "r²SCAN+SOC single point with band energies (8 atoms, 49 k-points, with a search for the band edges over many further k-points): 11 s on 16 vCPUs (Intel Xeon).", "r²SCAN+SOC single point with independent-particle optics (8 atoms, 64 k-points, 4,096-point k-mesh for the optics, 226 bands): 18 min on 16 vCPUs (Intel Xeon).", "r²SCAN single point with independent-particle optics (8 atoms, 64 k-points, 4,096-point k-mesh for the optics, 113 bands): 70 s on 16 vCPUs (Intel Xeon).", "r²SCAN single point with independent-particle optics (8 atoms, 100 k-points, 113 bands, k·p interpolation between the k-points): 83 s on 4 vCPUs (Intel Xeon).", "Together these used 5.6 vCPU-hours."]}}